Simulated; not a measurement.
{"material": "amorphous Y₂O₃", "defect": "Lu in place of Y", "method": "These results are calculated by density functional theory, in the hybrid HSE06 unless a key names another functional. The film is modelled by 6 periodic cells, with no surface, which were chosen from 12 for a low energy and a wide gap. First the learned potential PET-MAD-S 1.6 quenched them from the melt at about 600 K/ps, with springs to keep hot anions from pairing. r²SCAN then aged each by keeping whichever of over 100 local disturbances lowered it, and r²SCAN+rVV10 relaxed it to zero stress. Plain r²SCAN then relaxed its atoms once more. Each site is a random Y atom of a cell. The film only relaxes about the defect, and isn't melted or annealed with it, so an impurity that was there during growth may be bonded otherwise. Our plane-wave PAW DFT code relaxed each charge at fixed volume and spin, first in r²SCAN (500 eV) from distorted starts and from the neighbouring charges' structures, and then in HSE06 (450 eV) from the best of those, at the k-point (¼, ¼, ¼), with Γ too for the band edges. Spin–orbit coupling and zero-point motion are left out. Charged cells have Kumagai and Oba's correction, and vertical levels that of Gake et al., both in our own code, with the film's dielectric constants from perturbation theory in r²SCAN, at Γ in one to three of its cells.", "known_error": "In our tests, mostly on vacancies, H and main-group guests in oxides and nitrides, a site's thermodynamic level in HSE06 moved by 0.05 eV in VASP at the same structures (root mean square), by 0.2 in a cell four times as large, and by 0.2 with 60% more starts, which moved a mean of six sites by 0.1. Most hardly moved, and a few by 1 eV or more. Those starts moved HSE06's vertical levels by 0.4 eV, and formation energies in both HSE06 and r²SCAN by 0.2, apart from two sites in Si₃N₄. Where we compared them, HSE06's gaps of such cells lay from about 1.5 eV under measured ones (SiO₂ and AlN) to about 1 over (Nb₂O₅), so whether a level near an edge is in a real film's gap isn't settled.", "check_against_measurements": "In HSE06, eleven vertical levels in amorphous oxides were 0.9 eV from measured absorption, photoemission and detrapping energies (root mean square), which misses our bar of 0.6, though an absorption also has the attraction that these leave out. The error in a change was 1.2 eV, against 2.1 for predicting none. HSE06's thermodynamic levels in two silicate glasses failed against redox potentials in melts: under 80% of pairs were in order, and changes were worse than predicting none. A melt compensates each charge and these cells don't, and the errors follow the defect's charge, by about 1 eV for each unit.", "definitions": "A level is the Fermi level at which two relaxed charges are equal in energy, whatever barrier lies between them. A vertical level keeps the atoms of its first charge, and has no attraction between electron and hole. Each method's edges are its own highest filled and lowest empty levels of the same cell with nothing added. They can be tail states, and they and the film's own traps can lie on the miscoordinated atoms that a fast quench leaves. U is the level at which a charge gains an electron less that at which it loses one. It is given only at sites where every carrier is on or beside the defect, and the spin on the Lu changes in both steps with no bond between anions made or broken, so its mean needn't be the difference of the mean levels. A carrier counts as spread if under about half of it lies in a sphere of 15 atoms' volume. So small a cell can't hold a shallow, hydrogen-like state. A state with no unpaired electron is spin-restricted. Each method has its own state of each charge, which is the lowest that it found, except that one with a spread carrier has to be 0.7 eV lower to count, and one with a carrier trapped elsewhere 0.5 eV. Charges that weren't tried can be lower, as the film itself can trap further carriers. A bond is any contact within 0.45 Å of the covalent radii's sum that no third atom bridges at over 80°. Formation energies have the Fermi level at the method's own valence edge, and exchange atoms with hcp Lu and hcp Y. They leave out what the glass itself gained, where undoing the defect shows a gain. If the Lu held all the change, its formal valence would be the charge plus 3. An atom's spin or share is that in its Voronoi cell.", "charges_tried": ["+1", "0", "−1"], "site": "3 of 6", "place_angstrom": [4.55, 1.22, 4.29], "bonds_of_the_Y_that_was_there_in_r2scan": "O at 2.20, O at 2.23, O at 2.23, O at 2.31, O at 2.36, O at 2.58 Å", "the_host_cells_atoms_by_number_of_bonds_in_r2scan": {"O": {"3": 8, "4": 50, "5": 5}, "Y": {"5": 8, "6": 29, "7": 5}}, "structure_before_relaxing_made_from_the_r2scan_host": {"lattice_angstrom": [[11.461, 0.265, 0.094], [0.265, 11.883, 0.125], [0.094, 0.125, 11.383]], "positions_angstrom": {"O1": [6.71, 1.31, 3.44], "O2": [4.58, 6.41, 10.09], "O3": [4.72, 5.18, 1.33], "O4": [3.62, 2.58, 8.12], "O5": [1.41, 2.02, 0.9], "O6": [9.84, 6.15, 3.15], "O7": [6.94, 0.76, 10.71], "O8": [3.59, 11.79, 5.67], "O9": [6.37, 10.37, 5.08], "O10": [2.15, 11.18, 8.25], "O11": [0.48, 10.54, 5.51], "O12": [2.15, 4.86, 11.24], "O13": [4.15, 1.92, 2.2], "O14": [1.6, 4.61, 2.91], "O15": [4.21, 11.12, 2.87], "O16": [2.88, 2.6, 5.21], "O17": [5.67, 2.54, 5.7], "O18": [8.7, 9.06, 3.64], "O19": [7.42, 6.36, 9.62], "O20": [11.04, 9.71, 8.73], "O21": [11.28, 8.02, 6.42], "O22": [7.31, 3.06, 0.83], "O23": [10.63, 5.05, 0.71], "O24": [3.86, 7.91, 2.62], "O25": [1.41, 9.98, 10.68], "O26": [9.98, 2.4, 0.68], "O27": [8.78, 3.75, 6.61], "O28": [8.49, 0.6, 5.7], "O29": [8.32, 6.71, 6.5], "O30": [1.1, 4.23, 8.65], "O31": [-0.27, 1.74, 9.38], "O32": [0.36, 8.18, 3.08], "O33": [2.91, 9.12, 5.62], "O34": [4.68, 5.31, 4.42], "O35": [1.42, 7.47, 0.61], "O36": [7.16, 11.08, 1.8], "O37": [1.02, 0.93, 3.74], "O38": [6.87, 3.22, 9.31], "O39": [7.2, 8.75, 0.53], "O40": [5.21, 5.1, 7.82], "O41": [10.17, 2.69, 3.69], "O42": [10.24, 11.42, 3.48], "O43": [10.7, 6.84, 9.01], "O44": [4.76, 9.11, 8.6], "O45": [5.89, 11.78, 7.91], "O46": [9.0, 0.25, 9.08], "O47": [8.81, 9.64, 6.3], "O48": [10.35, 11.24, 0.39], "O49": [10.15, 7.96, 0.41], "O50": [6.57, 7.58, 3.22], "O51": [7.8, 4.4, 3.88], "O52": [0.31, 1.78, 6.39], "O53": [4.58, 9.03, 11.45], "O54": [4.51, 3.21, 10.85], "O55": [9.44, 4.22, 9.52], "O56": [1.48, 11.01, 1.97], "O57": [2.05, 7.65, 8.48], "O58": [11.37, 4.82, 5.98], "O59": [4.24, 12.1, 10.81], "O60": [2.87, 5.96, 6.44], "O61": [7.75, 5.72, 1.06], "O62": [5.25, 7.91, 6.1], "O63": [7.92, 9.5, 9.15], "Y64": [11.04, 1.03, 2.0], "Y65": [9.46, 8.31, 7.87], "Y66": [5.46, 9.4, 2.04], "Y67": [8.03, 11.24, 3.84], "Y68": [7.23, 8.31, 5.23], "Y69": [8.01, 11.31, 7.62], "Y70": [7.66, 2.53, 5.04], "Y71": [4.81, 10.2, 6.58], "Y72": [10.77, 3.45, 7.81], "Y73": [10.59, 9.27, 4.7], "Y74": [9.08, 3.98, 2.0], "Y75": [9.42, 5.37, 5.15], "Y76": [1.3, 9.39, 7.14], "Y77": [3.5, 6.97, 0.63], "Y78": [10.61, 0.78, 5.13], "Y79": [6.14, 5.49, 2.93], "Y80": [0.55, 7.94, 10.06], "Y81": [7.42, 4.87, 7.98], "Y82": [0.34, 3.37, 10.84], "Y83": [11.73, 9.68, 1.36], "Y84": [3.05, 3.69, 1.46], "Y85": [4.22, 4.07, 6.13], "Y86": [2.85, 0.4, 1.17], "Y87": [11.43, 11.69, 9.73], "Y88": [4.18, 7.09, 7.9], "Y89": [8.35, 10.78, 11.15], "Y90": [3.31, 4.37, 9.44], "Y91": [0.86, 6.01, 7.26], "Y92": [8.53, 7.68, 1.98], "Y93": [6.23, 4.71, 11.03], "Y94": [2.33, 1.22, 7.0], "Y95": [0.31, 6.13, 2.0], "Y96": [6.3, 8.26, 10.08], "Y97": [3.45, 10.3, 9.93], "Y98": [6.14, 1.29, 1.32], "Y99": [5.28, 1.55, 9.31], "Y100": [0.92, 3.1, 4.39], "Y101": [3.65, 7.23, 4.65], "Y102": [9.39, 6.13, 10.63], "Y103": [8.68, 2.21, 10.31], "Y104": [2.3, 10.75, 4.1], "Lu105": [4.55, 1.22, 4.29]}}, "gap_in_hse06_ev": 5.29, "gap_in_r2scan_ev": 4.3, "levels": [{"charges": "+1/0", "above_valence_edge_in_hse06_ev": 0.34, "below_conduction_edge_in_hse06_ev": 4.95, "above_valence_edge_in_r2scan_ev": 0.21, "notes_on_hse06": ["Here the spin changes on the atoms beside the Lu, and hardly on the Lu itself."]}, {"charges": "0/−1", "above_valence_edge_in_hse06_ev": 4.9, "below_conduction_edge_in_hse06_ev": 0.4, "above_valence_edge_in_r2scan_ev": 4.11, "notes_on_hse06": ["Here a carrier lies mainly on the film's atoms beyond the defect's first neighbours at charge −1, in a trap that the film has anyway or that the defect made."]}], "vertical_levels": [{"from_charge": "+1", "to_charge": "0", "above_valence_edge_in_hse06_ev": 2.08, "below_conduction_edge_in_hse06_ev": 3.21}], "states_in_hse06": [{"charge": "+1", "unpaired_electrons": 1, "carriers": "on or beside the defect", "lowest_of_the_charges_tried_at_fermi_levels": "below 0.34 eV", "formation_energy_in_r2scan_ev": -0.06, "correction_included_in_hse06_ev": 0.14, "bonds_of_the_added_Lu": "O at 2.14, O at 2.17, O at 2.23, O at 2.26, O at 2.28, O at 2.41 Å", "atoms_with_most_spin": [{"atom": "O17", "spin": 0.62, "from_the_added_atom_angstrom": 2.2, "bonds": "Y at 2.21, Lu at 2.23, Y at 2.32 Å"}, {"atom": "O1", "spin": 0.32, "from_the_added_atom_angstrom": 2.3, "bonds": "Lu at 2.26, Y at 2.28, Y at 2.28, Y at 2.35 Å"}], "other_minima": [{"uncorrected_energy_over_this_in_hse06_ev": -0.48, "unpaired_electrons": 1, "carriers": "some trapped elsewhere in the film"}, {"uncorrected_energy_over_this_in_hse06_ev": 0.09, "unpaired_electrons": 1}], "unpaired_electrons_tried_in_either_method": [1], "starts": {"HSE06": 3, "r²SCAN": 9}, "largest_force_ev_per_angstrom": 0.031, "relaxed_positions_of_atoms_that_moved_over_0.15_angstrom": {"O1": [6.56, 1.37, 3.57], "O17": [5.71, 2.41, 5.49], "O40": [5.3, 5.11, 7.69], "O41": [10.03, 2.66, 3.79], "Y70": [7.86, 2.57, 5.01], "Lu105": [4.39, 1.18, 4.18]}}, {"charge": "0", "unpaired_electrons": 0, "lowest_of_the_charges_tried_at_fermi_levels": "above 0.34 eV and below 4.90 eV", "formation_energy_in_r2scan_ev": 0.15, "bonds_of_the_added_Lu": "O at 2.15, O at 2.17, O at 2.19, O at 2.27, O at 2.30, O at 2.69 Å", "unpaired_electrons_tried_in_either_method": [0], "starts": {"HSE06": 2, "r²SCAN": 9}, "largest_force_ev_per_angstrom": 0.027}, {"charge": "−1", "unpaired_electrons": 1, "carriers": "some trapped elsewhere in the film", "lowest_of_the_charges_tried_at_fermi_levels": "above 4.90 eV", "formation_energy_in_r2scan_ev": 4.26, "correction_included_in_hse06_ev": 0.05, "bonds_of_the_added_Lu": "O at 2.12, O at 2.14, O at 2.18, O at 2.27, O at 2.28, O at 2.87 Å", "atoms_with_most_spin": [{"atom": "Y90", "spin": 0.34, "from_the_added_atom_angstrom": 6.1, "bonds": "O at 2.18, O at 2.23, O at 2.27, O at 2.27, O at 2.63 Å"}, {"atom": "Y88", "spin": 0.18, "from_the_added_atom_angstrom": 6.7, "bonds": "O at 2.21, O at 2.25, O at 2.30, O at 2.32, O at 2.34, O at 2.34 Å"}, {"atom": "Y91", "spin": 0.1, "from_the_added_atom_angstrom": 6.6, "bonds": "O at 2.16, O at 2.23, O at 2.29, O at 2.33, O at 2.41, O at 2.41 Å"}], "unpaired_electrons_tried_in_either_method": [1], "starts": {"HSE06": 2, "r²SCAN": 9}, "largest_force_ev_per_angstrom": 0.008, "relaxed_positions_of_atoms_that_moved_over_0.15_angstrom": {"O8": [3.69, 11.87, 5.56], "O9": [6.49, 10.41, 5.28], "O10": [2.44, 11.09, 8.06], "O15": [4.17, 11.02, 2.75], "O40": [5.41, 5.21, 7.59], "O60": [2.84, 6.1, 6.24], "Y90": [3.17, 4.27, 9.48], "Lu105": [4.54, 1.38, 4.3]}}]}